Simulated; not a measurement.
{"title": "The residual resistivity of Al (fcc) with Ir on sites of Al, 12.0 for each 100 of all its sites", "composition, at.%": {"Al": 88.0, "Ir": 12.0}, "the perfect crystal": "Al (fcc), Fm-3m (225)", "series": ["The residual resistivity of Al (fcc) with Ir on sites of Al", "The residual resistivity of Al (fcc) with defects, about 12 for each 100 of all the crystal's sites", "The residual resistivity of metals with Ir on sites of the host, about 12 for each 100 of all the crystal's sites"], "method": "The Kubo–Greenwood formula, summed by our own script on the levels and velocities of plane-wave PAW DFT in VASP 6.6.1, in r²SCAN, PBEsol and LDA, all on structures that PBEsol relaxed at 400 eV on 2×2×2 k-points. Each method has one self-consistent run on each cell, on 8 other inequivalent k-points, at 400 eV, with a Gaussian smearing of 0.1 eV and the PBE PAW datasets Al and Ir. The runs have no spin, and no moments were tried. A periodic cell conducts perfectly by itself, so each one's conductivity, as a mean over directions, was summed with an added scattering rate η of 0.1 to 0.5 eV (a Lorentzian's half width), and fitted to 1/(ρ + aη) + cη. The result is the cells' mean ρ, and the extrapolation is our own. The atoms are at rest, so it leaves out phonons, as well as grain boundaries, surfaces, spin–orbit coupling and localisation beyond the cell.", "structures found by": "Three supercells of different shapes each had 208 Al sites. In each, 25 random Al atoms were replaced by Ir. Each cell was shaken and relaxed on the learned potential PET-MAD, and PBEsol then relaxed its atoms and its cell. The disorder is frozen in, and wasn't annealed. We didn't calculate whether the crystal would hold so much, or would hold it in this form, so a real film may instead have other defects, clusters or a second phase.", "our tests": "We compared about 680 of our results with about 3 defects for each 100 sites, in PBEsol, with the dilute limit by another method and program, which they needn't match exactly. In hosts with ample carriers, about 530 defects with no spin gave a median of 0.99 times that limit, with four fifths between 0.78 and 1.22 times, and all between 0.3 and 2.5. Another 70 weak scatterers, whose limit is under 5 µΩ·cm, gave 0.8 to 2.3 times, and 34 that were run with spin 0.2 to 1.9. In semimetals and other hosts with few carriers, 46 gave 0.1 to 3.3 times. That leaves out the cases that we call unresolved and ten whose guests lay in another place, and no larger amount was compared. The functionals share these errors, so their spread is no bound on them.", "lab check": "This method narrowly passed its lab check on crystals. r²SCAN (or PBEsol, for three with moments) was off by a factor of 1.32 on average, where our limit for passing is 1.35, against the measured residual resistivities of 21 crystals with 2 to 26% of vacancies or solutes. It gave 0.6 to 1.3 times the measured value, but 3.5 times for one nitride whose perfect crystal is unstable. It put in the right order all ten pairs that differ only in amount, and whose measured values differ by over 20%. None had interstitials or exchanged atoms, and none was of NiAl, TiN, Ru, Mo, Rh or Ir.", "results": {"r²SCAN": {"the residual resistivity, in µΩ·cm": 58.4, "the same from each cell alone, µΩ·cm": [53.5, 65.4, 56.4], "the same from η of 0.2 to 0.6 eV, µΩ·cm": 60.1, "the same for the perfect crystal, which should give zero, µΩ·cm": 0.0, "states at the Fermi level, per eV and atom": 0.33, "the perfect crystal's states there": 0.41}, "PBEsol": {"the residual resistivity, in µΩ·cm": 55.8, "the same from each cell alone, µΩ·cm": [51.6, 62.0, 53.9], "the same from η of 0.2 to 0.6 eV, µΩ·cm": 57.4, "the same for the perfect crystal, which should give zero, µΩ·cm": 0.1, "states at the Fermi level, per eV and atom": 0.35, "the perfect crystal's states there": 0.43}, "LDA": {"the residual resistivity, in µΩ·cm": 55.0, "the same from each cell alone, µΩ·cm": [51.0, 61.1, 52.9], "the same from η of 0.2 to 0.6 eV, µΩ·cm": 56.6, "the same for the perfect crystal, which should give zero, µΩ·cm": 0.1, "states at the Fermi level, per eV and atom": 0.35, "the perfect crystal's states there": 0.42}}, "the methods' range, as % of their mean": 6, "the resistivity over the number of defects for each 100 of all the sites, µΩ·cm": {"r²SCAN": 4.9, "PBEsol": 4.6, "LDA": 4.6}, "each element's rough share of the states at the Fermi level within the atoms' spheres, in r²SCAN, %": {"Al": 53, "Ir": 47}, "the relaxed cells, in PBEsol": {"density, g/cm³": 5.09, "the perfect crystal's density, g/cm³": 2.76, "swelling over the perfect crystal with as many sites, % by volume (unsure by 0.5 points or more)": -5.7, "the largest principal strain of any cell against the perfect crystal, at equal volumes, % (unsure by up to 2 points)": 0.6, "rms move of the atoms from their sites, Å": 0.13, "shortest and typical distance from an atom of the first element to the nearest of the second, Å": {"Ir–Ir": [2.85, 3.09], "Ir–Al": [2.51, 2.62], "Al–Al": [2.57, 2.72]}}, "the first cell": {"vectors, Å": [[3.926, -9.892, 9.862], [3.909, -7.898, -11.812], [13.755, 5.949, 0.007]], "atoms, Å": [["Al", 17.64, -3.92, -9.88], ["Al", 17.79, -5.86, -7.84], ["Al", 17.75, -7.8, -5.83], ["Al", 15.75, -11.93, -3.98], ["Al", 17.72, -9.92, -3.83], ["Al", 19.62, -7.92, -3.88], ["Al", 17.59, -11.95, -1.9], ["Al", 11.85, -5.95, -9.9], ["Al", 13.47, -3.83, -9.84], ["Al", 15.68, -2.04, -9.91], ["Al", 9.76, -9.88, -7.81], ["Al", 11.79, -7.95, -7.87], ["Al", 13.68, -5.8, -7.89], ["Al", 15.72, -3.89, -7.84], ["Al", 9.77, -11.85, -5.87], ["Al", 11.78, -9.89, -5.83], ["Al", 13.73, -7.81, -5.84], ["Al", 15.72, -5.84, -5.96], ["Al", 17.95, -3.93, -5.99], ["Al", 9.78, -13.9, -3.91], ["Al", 11.8, -11.95, -3.85], ["Al", 13.81, -9.94, -3.87], ["Al", 15.77, -7.8, -3.91], ["Al", 17.73, -5.88, -3.87], ["Al", 9.87, -15.77, -1.81], ["Al", 11.76, -13.94, -1.74], ["Al", 13.85, -11.98, -1.91], ["Al", 15.73, -9.91, -1.94], ["Al", 17.68, -7.88, -1.95], ["Al", 17.72, -9.89, -0.02], ["Al", 19.59, -7.92, -0.04], ["Al", 5.91, -7.94, -9.91], ["Al", 10.11, -3.9, -9.84], ["Al", 7.74, -7.91, -7.88], ["Al", 9.82, -5.93, -7.95], ["Al", 13.6, -2.0, -7.89], ["Al", 15.73, 0.01, -7.79], ["Al", 7.56, -9.87, -6.02], ["Al", 9.74, -7.89, -5.92], ["Al", 11.72, -5.88, -5.87], ["Al", 13.68, -3.9, -5.9], ["Al", 15.75, -1.98, -5.91], ["Al", 7.8, -11.86, -3.88], ["Al", 9.66, -9.89, -3.96], ["Al", 11.78, -7.9, -3.86], ["Al", 13.75, -5.84, -3.88], ["Al", 15.79, -3.92, -3.95], ["Al", 7.8, -13.91, -1.94], ["Al", 9.78, -11.87, -1.94], ["Al", 11.8, -9.94, -1.94], ["Al", 13.83, -7.87, -1.97], ["Al", 17.66, -3.9, -1.97], ["Al", 7.78, -15.81, 0.03], ["Al", 11.74, -11.86, 0.01], ["Al", 13.79, -9.88, -0.04], ["Al", 15.71, -7.83, -0.01], ["Al", 17.65, -5.94, -0.03], ["Al", 13.8, -11.93, 1.92], ["Al", 15.65, -9.86, 2.03], ["Al", 17.69, -7.92, 2.02], ["Al", 4.05, -7.9, -7.86], ["Al", 5.91, -5.87, -8.03], ["Al", 7.8, -4.03, -8.07], ["Al", 7.73, -5.94, -5.85], ["Al", 9.73, -4.02, -5.93], ["Al", 11.63, -2.0, -5.85], ["Al", 13.74, -0.03, -5.91], ["Al", 5.91, -9.92, -3.87], ["Al", 7.73, -7.88, -3.98], ["Al", 9.75, -5.9, -3.89], ["Al", 11.71, -3.88, -3.82], ["Al", 13.66, -1.92, -3.9], ["Al", 15.76, 0.06, -3.99], ["Al", 5.93, -11.8, -1.88], ["Al", 9.71, -7.95, -2.02], ["Al", 11.72, -5.87, -1.96], ["Al", 13.8, -3.89, -1.95], ["Al", 15.81, -1.88, -1.99], ["Al", 7.83, -11.9, 0.01], ["Al", 9.73, -9.86, -0.04], ["Al", 11.75, -7.89, -0.07], ["Al", 13.78, -5.87, -0.05], ["Al", 15.78, -3.89, -0.03], ["Al", 7.83, -13.89, 2.03], ["Al", 9.79, -11.9, 1.97], ["Al", 11.82, -9.9, 1.97], ["Al", 13.72, -7.89, 2.02], ["Al", 15.74, -5.92, 2.06], ["Al", 17.69, -3.94, 1.91], ["Al", 15.59, -7.92, 4.01], ["Al", 17.7, -5.98, 4.01], ["Al", 4.08, -5.91, -5.89], ["Al", 5.97, -3.95, -5.83], ["Al", 7.86, -1.98, -5.94], ["Al", 4.09, -7.86, -4.06], ["Al", 7.72, -3.92, -3.69], ["Al", 9.68, -1.99, -3.82], ["Al", 11.61, -0.02, -3.93], ["Al", 13.71, 1.9, -3.96], ["Al", 5.89, -7.91, -1.96], ["Al", 7.72, -5.87, -1.95], ["Al", 11.45, -1.9, -1.85], ["Al", 13.73, 0.02, -1.94], ["Al", 5.88, -9.85, -0.04], ["Al", 7.86, -7.89, -0.06], ["Al", 9.76, -5.91, -0.09], ["Al", 11.68, -3.89, -0.07], ["Al", 13.72, -1.95, -0.06], ["Al", 15.8, -0.01, -0.02], ["Al", 5.9, -11.91, 2.05], ["Al", 7.83, -9.89, 2.04], ["Al", 9.85, -7.93, 1.96], ["Al", 11.75, -5.91, 1.95], ["Al", 13.75, -3.93, 1.92], ["Al", 15.77, -1.98, 1.94], ["Al", 7.83, -11.94, 4.03], ["Al", 9.83, -9.88, 4.04], ["Al", 11.81, -7.94, 4.06], ["Al", 13.72, -5.81, 4.06], ["Al", 15.74, -3.97, 4.01], ["Al", 13.73, -7.86, 5.94], ["Al", 15.72, -5.87, 5.89], ["Al", 4.05, -4.02, -3.88], ["Al", 5.92, -1.99, -3.84], ["Al", 7.94, 0.02, -3.9], ["Al", 4.04, -5.89, -2.0], ["Al", 11.73, 2.09, -1.98], ["Al", 13.71, 4.03, -1.96], ["Al", 5.88, -5.87, 0.03], ["Al", 7.96, -3.7, -0.29], ["Al", 11.66, 0.03, -0.02], ["Al", 13.66, 2.07, -0.02], ["Al", 5.82, -7.92, 1.93], ["Al", 7.88, -5.92, 1.95], ["Al", 9.83, -3.93, 1.99], ["Al", 11.81, -1.97, 2.0], ["Al", 13.76, 0.04, 1.94], ["Al", 5.85, -9.88, 4.02], ["Al", 7.87, -7.93, 4.02], ["Al", 9.9, -6.02, 4.09], ["Al", 11.84, -3.96, 4.09], ["Al", 13.8, -2.01, 4.03], ["Al", 15.71, -0.05, 4.01], ["Al", 5.86, -11.93, 5.92], ["Al", 7.91, -9.9, 5.95], ["Al", 15.73, -2.1, 5.95], ["Al", 11.81, -7.8, 7.8], ["Al", 13.75, -5.8, 7.8], ["Al", 15.71, -3.96, 7.97], ["Al", 1.91, -3.97, -1.95], ["Al", 3.91, -1.99, -2.04], ["Al", 5.94, 0.09, -1.98], ["Al", 3.9, -3.9, -0.01], ["Al", 5.92, -1.97, -0.1], ["Al", 8.03, -0.12, -0.17], ["Al", 9.79, 2.16, -0.07], ["Al", 3.92, -5.94, 1.98], ["Al", 5.91, -3.94, 2.01], ["Al", 7.88, -2.01, 1.96], ["Al", 9.83, 0.01, 2.0], ["Al", 11.68, 2.14, 1.91], ["Al", 3.89, -7.98, 4.02], ["Al", 5.86, -5.96, 3.98], ["Al", 7.91, -4.0, 3.98], ["Al", 9.89, -2.0, 4.08], ["Al", 11.81, 0.03, 3.96], ["Al", 5.81, -7.99, 5.94], ["Al", 7.86, -5.99, 5.94], ["Al", 9.87, -4.0, 5.96], ["Al", 11.88, -1.95, 5.98], ["Al", 5.85, -9.86, 7.88], ["Al", 7.9, -7.89, 7.88], ["Al", 9.9, -6.0, 7.8], ["Al", 2.01, -1.93, -0.11], ["Al", 3.98, 0.02, -0.02], ["Al", 5.98, 2.01, 0.05], ["Al", 1.93, -3.93, 1.91], ["Al", 3.93, -2.03, 1.97], ["Al", 5.93, -0.03, 1.96], ["Al", 3.78, -3.94, 4.01], ["Al", 3.86, -5.92, 5.94], ["Al", 3.87, -7.97, 7.91], ["Al", 17.65, -1.93, -11.75], ["Ir", 15.65, -13.89, -2.07], ["Ir", 19.68, -9.89, -1.96], ["Ir", 15.76, -11.64, 0.05], ["Ir", 7.96, -6.1, -9.81], ["Ir", 5.88, -9.88, -8.11], ["Ir", 11.68, -4.02, -7.74], ["Ir", 5.91, -11.91, -5.75], ["Ir", 15.67, -5.78, -1.98], ["Ir", 9.7, -13.71, 0.0], ["Ir", 5.92, -7.87, -5.97], ["Ir", 7.83, -9.88, -1.99], ["Ir", 13.65, -10.01, 3.87], ["Ir", 5.94, -5.95, -3.87], ["Ir", 9.82, -4.07, -2.03], ["Ir", 17.68, -4.05, 5.97], ["Ir", 15.7, 1.98, -5.88], ["Ir", 5.74, -3.93, -1.76], ["Ir", 7.75, -1.79, -2.13], ["Ir", 9.85, 0.3, -1.97], ["Ir", 4.02, -7.85, -0.12], ["Ir", 9.9, -1.94, 0.28], ["Ir", 9.8, -8.02, 5.94], ["Ir", 11.84, -5.95, 5.84], ["Ir", 13.79, -3.81, 6.05], ["Ir", 11.75, 3.98, -0.1]]}, "run_times": ["relaxations with the learned potential PET-MAD, and not DFT, 4 runs (208 atoms): 40 to 76 s each on 4 vCPUs (AMD EPYC).", "PBEsol relaxation, in VASP, 4 runs (208 atoms): 243 to 1,249 s each on 32 vCPUs (AMD EPYC, Intel Xeon).", "r²SCAN single point with optical matrix elements, in VASP, 6 runs (208 atoms): 614 to 1,549 s each on 32 vCPUs (AMD EPYC, Intel Xeon).", "PBEsol single point with optical matrix elements, in VASP, 6 runs (208 atoms): 307 to 1,020 s each on 32 vCPUs (AMD EPYC, Intel Xeon).", "LDA single point with optical matrix elements, in VASP, 6 runs (208 atoms): 200 to 1,188 s each on 32 vCPUs (AMD EPYC, Intel Xeon)."]}